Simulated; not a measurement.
{"formula": "LiSr3IrO6", "space_group": "C2/c", "property": "refractive index and optical absorption", "method": {"name": "r²SCAN by independent particles, moved to HSE06's gap, without excitons, local fields, phonons or spin–orbit coupling", "program": "The DFT code (and the DFT code for the ground state's spin–orbit coupling)", "known_error": "We have no test on magnets, and in our tests on 54 other crystals with direct gaps over 1.2 eV, it missed the refractive index measured below the gap by 3% on average."}, "notes": ["Spin–orbit coupling, which is left out, may change the gap and this spectrum.", "The onsets share the error of HSE06's gap. In our one test on a magnet of a 4d or 5d metal HSE06's gap was about 2 eV wider than the measured one, and in 44 magnetic insulators of 3d metals it missed by 0.7 eV on average.", "The remaining notes are on the crystal's structure and ground state.", "The magnetic orders were compared without spin–orbit coupling, which is strong on Ir, and can change which is lowest.", "r²SCAN can choose the wrong magnetic order, or give one to a crystal that really has none."], "caution": "Some of these results are doubtful; see the notes after them.", "structure": {"cell": {"a": 9.163, "b": 9.646, "c": 6.757, "beta": 92.5}, "sites": [["Li", "4e", 0, 0.7391, 0.25], ["Sr", "4e", 0, 0.3924, 0.25], ["Sr", "8f", 0.1842, 0.0713, 0.3934], ["Ir", "4c", 0.25, 0.25, 0], ["O", "8f", 0.0721, 0.1524, 0.0553], ["O", "8f", 0.1297, 0.4138, 0.9137], ["O", "8f", 0.2264, 0.1843, 0.7184]], "relaxed_in": "r²SCAN", "starting_structure": "a calculated one from the Materials Project"}, "values": {"refractive_index_at_long_wavelengths": 2.32, "electronic_permittivity": 5.38, "refractive_index_at_589_nm": 2.33, "refractive_index_at_589_nm_by_polarisation": {"along b": 1.53, "at 15° from c": 2.0, "at 18° from a": 3.41}, "birefringence_at_long_wavelengths": 0.102, "birefringence_at_589_nm": 1.884, "abbe_number": null, "onset_of_direct_absorption_at_1_per_μm_eV": 1.6, "onset_above_band_gap_eV": 0.02, "onset_of_direct_absorption_at_10_per_μm_eV": 1.64, "direct_absorption_at_589_nm_per_μm": 11, "efficiency_of_an_ideal_solar_cell_0.5_μm_thick_by_direct_absorption_percent": 26.8}, "ground_state": {"method": "r²SCAN", "program": "The DFT code, and the DFT code for spin–orbit coupling, in r²SCAN's locally collinear form", "energy_above_hull_meV_per_atom": 0, "magnetic_order": "antiferromagnetic"}, "notes_on_the_results": {"notes": ["Every transition is moved up by 1.20 eV, which makes the least direct gap 1.60 eV, as in HSE06. The band gap in HSE06 is 1.58 eV, and without phonons nothing is absorbed between the two.", "The transition across r²SCAN's least direct gap is forbidden or nearly so: its Kane energy 2|p|²/m is under 0.01 eV. No transition at that point up to 3.0 eV higher has a mean Kane energy of 1 eV. But absorption is strong just above that gap, so the transition across the least direct gap doesn't describe the edge.", "The polarisations' onsets lie close together: their spread, from where one reaches 1 per μm to where all do, is 0.04 eV.", "Up to 9 eV, the mean ε₂, smoothed, has 6 peaks, of which the lowest in energy and the most prominent are 5.8 at 1.7 eV, 3.2 at 4.0 eV, 4.9 at 7.6 eV and 7.5 at 9.0 eV.", "Light of 589 nm lies above the direct gap, so the index there is the real part of a complex one, which we haven't tested and which can change fast with the wavelength. The mean index rises by 0.1845 from 656 to 486 nm, for an Abbe number of 7.2, which doesn't count, since the crystal absorbs at or near those wavelengths.", "The mean indices, the absorption, its onsets and the efficiency are from n and k averaged over the three principal polarisations, whose permittivities are the eigenvalues of the complex tensor. The electronic permittivity is the mean of those eigenvalues in the static limit, and so needn't be the mean index squared. At 589 nm the three polarisations have indices of 1.53, 2.06 and 3.39, and coefficients 4πk/λ of 4.8, 4.5 and 24 per μm. The principal polarisations aren't all linear here, so their indices differ from those of linear ones, which give the birefringence. Where the polarisations differ much, a real film or powder can be far from their mean, depending on its grains' size and orientation.", "Sunlight (AM1.5G) offers 26.0 mA/cm² above the band gap of 1.58 eV, of which a film 500 nm thick on a mirror, with no reflection at its front, absorbs 22.7. With only the radiative loss of a perfect absorber with that gap, a film's efficiency would be 26.8%. That is as uncertain as the absorption near the edge.", "The shift exceeds the gap that it corrects, so the strength of the absorption near the edge is uncertain. Where that absorption is strong, the index is uncertain too, even at long wavelengths. In a magnet one shift for all transitions is crude, and those within an ion's own shell, which colour many such crystals, are missing. If p, d or f levels of Ir form a band edge, spin–orbit coupling mixes them, which can brighten a weak or forbidden transition, though not one that parity forbids.", "HSE06 can hold up moments and open a false gap in a compound of a 4d or 5d metal that is really a metal, as many ruthenates and molybdates are.", "The remaining notes are on the crystal's structure and ground state.", "The crystal's relaxation began in space group R-3c with 22 atoms in the primitive cell, and didn't keep that symmetry.", "Against the structure on which the magnetic orders were first compared, the lowest one's relaxation strains the crystal by up to 1.3% and shifts atoms by up to 0.11 Å.", "Without a U, the gap in r²SCAN of a compound with moments on an open d shell can be several times too narrow.", "By the formula's charges, its Ir has four 5d electrons, and in an octahedron spin–orbit coupling usually leaves such an ion with no moment (J = 0). So the real crystal may well have no moments on Ir, and no order of them. In our tests K₂OsBr₆ and Ba₂YIrO₆ kept their moments even with the coupling, though both are really non-magnetic (Warzanowski et al., doi:10.1103/PhysRevB.108.125120, 2023; and Hammerath et al., arXiv:1707.06027, 2017).", "The two runs' gaps are 0.47 eV with the coupling and 0.39 eV without it, and the gap that is given adds that change to the ground state's own. With the coupling, single spins ended up to 34° from their starting order and axis, so its changes include that.", "With spin–orbit coupling, Ir's spin density can point many ways within each atom, and r²SCAN has no unique form for that. The run with it takes the locally collinear form, which follows the spin's direction at each point. The gap and Ir's spin can depend strongly on that choice, and on the code. The projected form, which is the DFT code's default and takes only the spin along one axis, tends to give narrower gaps, and the multicollinear form wider ones. None is known to be the most accurate."]}, "run_times": {"this_property": ["HSE06 single point with band energies (44 atoms, 16 k-points, bands at 6 k-points, spin-polarised): 1.8 min on 32 vCPUs (AMD EPYC).", "r²SCAN single point with independent-particle optics, 2 runs (44 atoms, 250 k-points, spin-polarised): 3.7 min (1 k-point for the optics, 130 empty bands) and 72 min (209 empty bands) on 16 vCPUs (AMD EPYC).", "Together these used 21 vCPU-hours."]}}